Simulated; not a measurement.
{"fragment": "COH", "formula": "CHO", "face": "W(110)", "about": "Part of a network of reactions for the thermal atomic layer deposition of W on itself. The slab was cut from the crystal at rev-vdW-DF2's lattice (a = 3.172 Å), and is 6.7 Å thick, with its lowest 50% of atoms held. In rev-vdW-DF2's tests of this slab with Cl, CO and an adatom, a finer k-mesh than the energies' moved an energy of adsorption by up to 0.04 eV (2.1%), a wider cell (where the site was the same) by 0.010 eV (0.5%), and more held layers by 0.02 eV (0.8%), where the percentages are of those energies' mean size.", "method": "Plane-wave PAW DFT. rev-vdW-DF2 made the structures and vibrations, from starts that learned potentials proposed, and r²SCAN+rVV10, optB88-vdW and RPBE are single points on those structures. optB88-vdW is close kin to rev-vdW-DF2, so their agreement shows little, and RPBE has no dispersion, so it binds large fragments too weakly. A star marks what is adsorbed. Each fragment is alone in its cell on a clean face, where a film that grows is crowded and rough. Energies are electronic, with no zero-point energy unless they say so. The slab is W64, with its lowest 32 atoms held, in a cell of 1.14 nm² by 22.5 Å, with a dipole correction. Its k-mesh is 3×3 for structures and 3×3 for energies, which are extrapolated from a Gaussian smearing of 0.2 eV. Each energy had a search for lower electronic states. rev-vdW-DF2's also tested for a magnet, and the other methods have spin only where it found one. Free molecules and solids were relaxed in rev-vdW-DF2 too, in cells and meshes of their own, and each method has one cutoff for them and the slab. Atoms count as bonded within 1.22 times the sum of their covalent radii plus 0.1 Å, and hollows of different stacking aren't told apart. Wavenumbers are with the slab held still, so by the reduced mass the stretch of a bond to one of its atoms is too low, by up to about half where that atom is much the lighter.", "search": "The learned potential PET-MAD relaxed 40 starts, which were made by docking it at random sites. It then tried 16 changes to the lowest. Another learned potential relaxed 96 more starts. DFT relaxed 3 of the proposed structures.", "known_errors": ["Against 9 binding energies of H, O and small molecules on Ru, Rh and Ir, derived from measurements, the mean absolute error was 0.33 eV (29% of the mean size) in rev-vdW-DF2, 0.49 (43%) in r²SCAN+rVV10, 0.33 (29%) in optB88-vdW and 0.29 (25%) in RPBE. In rev-vdW-DF2, all of them were too strong. RPBE's error is mostly that of NH₃ and two alkanes, which it binds too weakly or not at all. In rev-vdW-DF2, 7 differences between them of over 0.2 eV (0.61 on average) were 25% off, and 100% had the right sign. So rev-vdW-DF2 missed our pass mark (0.2 eV and 25%, with differences under 50% off and 85% right in sign). Trends between faces are barely tested. No measured case had a halogen, a precursor or a large ligand, or was on Mo or a compound.", "A random 75 early fragments were searched again, about three times as hard and from another seed. In rev-vdW-DF2 that found a state over 0.1 eV lower (3% of a mean formation energy) in 6 of them, by at most 0.8 eV. The larger ones among them had had about 50 to 65 starts on PET-MAD, where later ones have 112."], "formation_energy_eV": {"reaction": "CH4(g) + H2O(g) → COH* + 2.5 H2(g)", "rev-vdW-DF2": 0.67, "r²SCAN+rVV10": 0.67, "optB88-vdW": 0.7, "RPBE": 1.2, "range": "0.53 eV, 65% of their mean size (0.03 eV without RPBE)", "signs": "agree"}, "in_rev-vdW-DF2": {"bonded": "C to 4 W", "bonds_to_the_slab_Å": {"C1–W(s)": [2.1, 2.1, 2.55, 2.55]}, "own_bonds_Å": {"C1–O2": 1.37, "O2–H3": 0.98}, "bader_charge_e": -0.89, "bader_charges_e": {"C1": -0.37, "O2": -1.07, "H3": 0.55}, "work_function_eV": {"clean": 5.02, "with_it": 4.91}, "d_band_centre_of_the_bonded_atoms_when_clean_eV": 0.0, "largest_move_of_a_slab_atom_Å": 0.07, "wavenumbers_cm-1": "83 173 298 326 371 493 1078 1215 3551", "structure_Å": "C1 0.00 0.00 1.33; O2 0.03 0.04 2.70; H3 -0.50 -0.70 3.07; W(s) -0.95 -1.34 0.02; W(s) -1.80 1.27 0.06; W(s) 1.80 -1.27 0.06; W(s) 0.95 1.34 0.02"}, "run_times": ["a search for a fragment's poses with the learned potential PET-MAD (67 atoms): 151 s on 16 vCPUs (Intel Xeon).", "relaxations with a learned potential, and not DFT (67 atoms): 15 s on one shared H100.", "rev-vdW-DF2 relaxation of a slab, 4 runs (64 to 67 atoms): 78 to 279 s each on 16 vCPUs (AMD EPYC, Intel Xeon).", "rev-vdW-DF2 single point on a slab, with a search for lower electronic states, 3 runs (64 to 67 atoms): 35 to 337 s each on 16 vCPUs (AMD EPYC).", "r²SCAN+rVV10 single point on a slab, with a search for lower electronic states, 2 runs (64 to 67 atoms): 165 to 196 s each on 16 vCPUs (AMD EPYC, Intel Xeon).", "optB88-vdW single point on a slab, with a search for lower electronic states, 2 runs (64 to 67 atoms): 42 to 75 s each on 16 vCPUs (AMD EPYC).", "RPBE single point on a slab, with a search for lower electronic states, 2 runs (64 to 67 atoms): 36 to 161 s each on 16 vCPUs (AMD EPYC, Intel Xeon).", "rev-vdW-DF2 force constants of an adsorbate by finite differences in the DFT code (67 atoms): 628 s on 16 vCPUs (Intel Xeon)."]}